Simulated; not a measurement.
{"formula": "BaLa2O4", "space_group": "Pnma", "property": "point defect", "of": {"defect": "Y on Ba's site"}, "method": {"name": "r²SCAN supercell at one k-point, searched from several starting structures in PBEsol, relaxed in VASP, given its energies by single points in our DFT code, corrected for its size, and set against HSE06's band edges", "program": "VASP 6.6.1 for the supercells' structures, with our DFT code for their energies, our DFT code for the band edges and the permittivity, and pydefect 0.10.1 for the correction", "known_error": "Twenty donors' levels were 0.15 eV from measured ones on average, but the seven deeper than 0.1 eV were 0.4 off and the worst 1.4; formation energies were 0.5 eV off for Schottky and Frenkel pairs, nearly all in halides, and a like calculation of neutral oxygen vacancies was 0.8 eV off. All those tests but the oxygen vacancies' had VASP's energies for the supercells, and not our DFT code's. The cells weren't relaxed again in our DFT code, which would usually change the energies only slightly."}, "notes": ["Charges from +1 to −1 were calculated, in a supercell of 84 atoms whose images lie 10.7 Å apart. There, at one mean-value k-point, away from Γ, VASP relaxed nine defect structures with PBEsol, and then, with r²SCAN, the best at each charge that the defect held. A relaxation stops, often at its first step in the second functional, once it is predicted to gain under 4 meV more in the first or 8 meV in the second, and that gain is counted. One that runs out of steps may have up to 50 meV left. The size correction (after Kumagai and Oba) uses a static permittivity of 24 to 32 by axis.", "The remaining notes are on the crystal's structure and ground state.", "The gap in r²SCAN is typically 20 to 30% too narrow, by our tests."], "caution": "Some of these results are doubtful; see the notes after them.", "values": {"host_band_gap_eV": 4.55, "stable_charges": [1, 0], "further_charges_may_be_stable": true, "transition_levels": [{"charges": "+1/0", "above_valence_band_eV": null, "below_conduction_band_eV": null}], "formation_energy_with_fermi_level_at_valence_band_top_eV": {"+1": -2.18, "0": null, "-1": 6.9}, "formation_energy_with_fermi_level_in_mid_gap_eV": 0.09, "growth_for_these_energies": {"favours_the_defect": "most", "chemical_potentials_from_elements_at_0_K_eV": {"Y": -1.33, "Ba": 0.0}, "in_equilibrium_with": ["elemental Ba", "solid La₂O₃ from the Materials Project", "solid BaY₂O₄ from the Materials Project"]}, "unpaired_electrons": {"+1": 0, "0": 1}}, "structure": {"cell": {"a": 10.715, "b": 3.703, "c": 12.652}, "sites": [["Ba", "4c", 0.2508, 0.25, 0.1456], ["La", "4c", 0.0733, 0.25, 0.8851], ["La", "4c", 0.0844, 0.25, 0.3886], ["O", "4c", 0.0684, 0.25, 0.5778], ["O", "4c", 0.2852, 0.25, 0.8219], ["O", "4c", 0.3726, 0.25, 0.5164], ["O", "4c", 0.4915, 0.25, 0.2837]], "relaxed_in": "r²SCAN", "starting_structure": "a calculated one from the Materials Project"}, "ground_state": {"method": "r²SCAN", "program": "our DFT code", "energy_above_hull_meV_per_atom": 0, "magnetic_order": "none"}, "notes_on_the_results": {"notes": ["Aligned by the mean electrostatic potential, HSE06's valence-band top lies 0.72 eV below r²SCAN's, and its conduction-band bottom 0.25 eV above r²SCAN's, whose gap is 3.58 eV with the supercell's settings. Unless it is said below, a deep level stays put while those edges move, so its depth changes by that edge's shift.", "The formation energies and levels are from single points in our DFT code with r²SCAN, at the same k-point, on the structures that VASP relaxed: the perfect cell's and the defect's at charges of +1, 0 and −1, and also as the trapped electron distorts it. The elements' energies are our DFT code's too, as the chemical potentials are. The structures, the spins, the orbitals that decide which states count and the relaxation that follows a capture are VASP's. So are r²SCAN's own gap and band edges above.", "It isn't known whether the defect can turn negative.", "At a charge of +1, it has 5 O at 2.22 to 2.88 Å, where Ba had 8 O at 2.80 to 3.12 Å (of which 3 O are now 3.18 to 3.83 Å away), and lies 0.5 Å off the site. At a charge of 0 the defect has the localised electron. 46% of its orbital is on one Y, with 30% in all on three La nearby. The Y's 6 bonds to O, of 2.22 to 3.18 Å, change by between −0.48 and +0.31 Å. The Y moves 0.29 Å relative to those neighbours.", "At a charge of −1 it or the atoms near it can rearrange, but the best such structure that was found misses being stable by 0.28 eV where it comes nearest: it has 4 O at 2.33 Å, where Ba had 8 O at 2.80 to 3.12 Å (of which 4 O are now 3.69 to 3.89 Å away), and lies 0.7 Å off the site.", "The following capture's numbers are only for information, and aren't settled, since the energy of one of its two charges isn't. At a charge of 0 the defect can capture a hole from the valence-band top, which frees 4.25 eV. The atoms then move, by 4.5 amu^½ Å in mass-weighted distance, and give 1.01 eV to phonons, so the emission peaks at 3.25 eV. Of that relaxation, 0.32 eV is the correction for the cell's size, mostly for the ions' polarisation beyond it. The motion and its forces are only those within the cell. By the forces that set off that motion, the phonons' mean energy is 46 meV, and so the Huang–Rhys factor is 22. That makes the band 0.50 eV wide at half its height in the cold, and 0.60 eV at 300 K. The two states' parabolas cross 2.6 eV up, which is the classical barrier to capture without light. Any error in HSE06's gap passes into these energies.", "Much of the conduction-band bottom lies on La, whose 4f levels r²SCAN misplaces, so the defect's levels are less sure than usual. At a charge of −1 the extra electrons spread widely from each of the search's usual starting structures that settled in PBEsol, whose conduction band lies too low. So four distorted starting structures were relaxed again at a k-point where that band lies 0.54 eV higher. The lowest structure that kept those electrons localised was relaxed in r²SCAN at the usual k-point, and kept them there too.", "At a charge of 0 the electron is loosely trapped. In our tests such ones came out up to 1.1 eV deeper than in HSE06, so that charge's energy and levels aren't settled.", "These numbers aren't settled, and are only for information. With the Fermi level at the valence-band top, the formation energy came out at 2.08 eV at a charge of 0. A localised carrier's energy is from an orbital of the distorted cell without it, and moves with its band edge from r²SCAN to HSE06. Counted from the valence-band top, the runs put the level (+1/0) at 4.25 eV.", "O₂ is taken as no richer than at 1000 K and 1 bar, and all else is at 0 K. With the Fermi level less than 2.18 eV above the valence-band top its energy is below zero, so it would form until it had pushed the Fermi level back.", "Places off the site weren't searched at a charge of +1, and so small an ion may lie lower at one. Only the nearest neighbours are listed, so longer bonds may be left out. Where Y has a partly filled d shell, its levels are less sure, since r²SCAN misplaces such a shell. HSE06 often makes so wide a gap too narrow, by a few tenths of an eV or, in the widest, by over 2 eV, so levels may lie further from one edge or both than is given, and one just inside the true gap may be missed. The edges' error also passes into the formation energies of charged states, and of those with a shallow or localised carrier.", "The remaining notes are on the crystal's structure and ground state.", "Learned potentials relaxed some other structures of this formula and put them higher, and DFT didn't calculate them, so one may still be lower."]}, "run_times": {"this_property": ["Our DFT code, r²SCAN single point, 6 runs: from 31 s (28 atoms, 20 k-points) to 3.9 min (84 atoms, 1 k-point, spin-polarised) on 4 vCPUs, summing to 11 min.", "Our DFT code, HSE06 single point with band energies (28 atoms, 12 k-points, bands at 2 k-points): 4.3 min on 16 vCPUs (AMD EPYC).", "Our DFT code, r²SCAN single point with band energies (28 atoms, 48 k-points, bands at 4 k-points): 13 s on 16 vCPUs (AMD EPYC).", "Our DFT code, r²SCAN single point with band energies (28 atoms, 48 k-points, bands at 13 k-points): 86 s on 4 vCPUs (Intel Xeon).", "Our DFT code, r²SCAN DFPT Γ-point phonons, permittivity and Born charges with their ground state (28 atoms, 20 k-points, further k-points of its own for the field's response): 88 s on 16 vCPUs (AMD EPYC).", "pydefect, finite-size charge corrections, 16 runs: 2 to 7 s each on 4 vCPUs, summing to 48 s.", "Its runs, timed or not, include those on the perfect crystal, and any on an element, but not those behind its hull of competing phases."]}}